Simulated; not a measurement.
{"formula": "Rb3Fe2I8", "space_group": "P1", "property": "band gap", "method": {"name": "HSE06, without phonons or spin–orbit coupling, but for the values that name the coupling", "program": "dft", "known_error": "In our tests on 44 magnetic insulators of 3d metals, HSE06 missed the measured gap, mostly an edge of absorption, by 0.7 eV on average, and was usually too wide."}, "notes": ["Whether the gap is direct is judged in the zone of the magnetic cell, which is twice as large as the crystal's primitive cell and folds its bands.", "That is with the moments along c, and is only an estimate, since a magnet's band edges may be other states in the two methods.", "The remaining notes are on the crystal's structure and ground state.", "r²SCAN+U+rVV10 can choose the wrong magnetic order, or give one to a crystal that really has none.", "With a U, an order of the d orbitals can distort a crystal far more than it really does."], "values": {"band_gap_eV": 1.39, "gap_type": "direct", "least_direct_gap_eV": 1.39, "band_gap_with_spin_orbit_eV": 1.36, "sizes_of_the_largest_moments_within_atomic_spheres_μB": {"Fe": 3.88, "I": 0.13}}, "structure": {"cell": {"a": 8.082, "b": 8.134, "c": 10.903, "alpha": 69.17, "beta": 70.47, "gamma": 60.49}, "sites": [["Rb", "1a", 0, 0, 0], ["Rb", "1a", 0.1323, 0.1648, 0.4206], ["Rb", "1a", 0.3883, 0.4008, 0.7846], ["Fe", "1a", 0.6133, 0.5996, 0.1773], ["Fe", "1a", 0.779, 0.7871, 0.6166], ["I", "1a", 0.4059, 0.8669, 0.7018], ["I", "1a", 0.4275, 0.968, 0.097], ["I", "1a", 0.4956, 0.4182, 0.1016], ["I", "1a", 0.5719, 0.5099, 0.4297], ["I", "1a", 0.8446, 0.9813, 0.732], ["I", "1a", 0.9064, 0.8865, 0.3562], ["I", "1a", 0.9776, 0.499, 0.0827], ["I", "1a", 0.9871, 0.4098, 0.6987]], "relaxed_in": "r²SCAN+U+rVV10 (U = 2.5 eV on Fe)", "starting_structure": "a calculated one from the Alexandria database"}, "ground_state": {"method": "r²SCAN+U+rVV10", "program": "dft", "energy_above_hull_meV_per_atom": 46, "band_gap_eV": 0.76, "band_gap_with_spin_orbit_eV": 0.73, "magnetic_order": "antiferromagnetic"}, "notes_on_the_results": {"notes": ["The gap with spin–orbit coupling is HSE06's, less the 0.03 eV that the coupling takes from the gap in r²SCAN+U+rVV10 on this structure.", "The remaining notes are on the crystal's structure and ground state.", "The crystal's relaxation began in space group R-3m with 13 atoms in the primitive cell, and didn't keep that symmetry."]}, "run_times": {"this_property": ["HSE06 single point with band energies (26 atoms, 4 k-points, bands at 8 k-points, spin-polarised): 4.4 min on 32 vCPUs (Intel Xeon)."]}}